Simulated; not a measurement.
{"formula": "Cs2B12Cl12", "space_group": "R-3", "property": "spin–orbit splittings at the band edges", "method": {"name": "r²SCAN with spin–orbit coupling", "program": "dft", "known_error": "In our tests on 11 semiconductors with no atom heavier than tellurium, r²SCAN's split-off energies were typically 5% under the measured ones (in Carrier and Wei, arXiv:cond-mat/0403409), while its gaps are usually too narrow, and its spin splittings have had only one test against measurement (Sakano et al., arXiv:1205.3005)."}, "notes": ["The bands, and so the gap, were made self-consistent with spin–orbit coupling, with no atom moved.", "The crystal has an inversion, which with time reversal keeps every level twofold, so no band's spins are split.", "The remaining notes are on the crystal's structure and ground state.", "The gap in r²SCAN is typically 20 to 30% too narrow, by our tests."], "structure": {"cell": {"a": 9.601, "c": 45.964}, "sites": [["Cs", "6c", 0, 0, 0.1266], ["Cs", "6c", 0, 0, 0.2902], ["B", "18f", 0.0214, 0.1166, 0.5294], ["B", "18f", 0.0301, 0.911, 0.9707], ["B", "18f", 0.0349, 0.1876, 0.493], ["B", "18f", 0.0484, 0.8556, 0.007], ["Cl", "18f", 0.0188, 0.7383, 0.1818], ["Cl", "18f", 0.0359, 0.2715, 0.6518], ["Cl", "18f", 0.0436, 0.2409, 0.5601], ["Cl", "18f", 0.0619, 0.8169, 0.9397]], "relaxed_in": "r²SCAN", "starting_structure": "a calculated one from the Materials Project"}, "values": {"r²SCAN_gap_without_the_coupling_eV": 3.69, "r²SCAN_gap_with_the_coupling_eV": 3.68, "valence_top_at": "Γ", "conduction_bottom_at": "Γ", "valence_spin_splitting_meV": 0, "valence_spin_splitting_coefficient_α_eV_Å": 0, "conduction_spin_splitting_meV": 0, "conduction_spin_splitting_coefficient_α_eV_Å": 0}, "ground_state": {"method": "r²SCAN", "program": "dft", "energy_above_hull_meV_per_atom": 0, "magnetic_order": "none"}, "notes_on_the_results": {"notes": ["Without the coupling, neither edge is a threefold level that lies clear of the other bands, so no split-off energy is given."]}, "run_times": {"this_property": ["r²SCAN+SOC single point with band energies (52 atoms, 16 k-points, with a search for the band edges over many further k-points): 32 s on 16 vCPUs (AMD EPYC)."]}}